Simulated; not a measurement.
{"material": "amorphous Sn₅₄Zn₂₉Al₁₇ oxide", "family": "amorphous oxide semiconductors", "design": {"base": "Sn", "second": "Al", "second_percent": 17, "third": "Zn", "third_percent": 29, "fourth": null, "fourth_percent": 0}, "nominal_atomic_percent": {"Al": 6.48, "O": 61.9, "Sn": 20.57, "Zn": 11.05}, "method": "One cell of this glass, which learned potentials quenched from the melt and DFT then relaxed. One cell's values scatter about the glass's. Springs kept the hot anions from pairing. So fast a quench leaves more disorder than a real glass has, and the composition may really crystallise or unmix. VASP then calculated the cells in r²SCAN+rVV10 at one k-point, without spin. A cell counts as relaxed if no force is over 0.15 eV/Å. A learned potential proposes how the ions follow a strain or a field, and directions in which it slides are pinned. That can leave one cell's modulus a fifth too high. The moduli are Voigt's averages, an upper bound. Neighbours are counted within 1.32 times the cation's usual distance to its three nearest anions, and their means are over the cations. The mean bond length averages each kind of bond's median. The formation energy is from the elements' crystals and molecules, whose runs had their own cutoff and k-meshes, with no correction. The electrons' responses are plain r²SCAN's. ε∞ is from our DFT code, by perturbation theory on a 3×3×3 mesh, with the cells as VASP had relaxed them. The ions' part of κ is VASP's, with Born charges from a finite field at one k-point. The spectrum is VASP's, of independent electrons on a 3×3×3 mesh, with the empty bands raised by HSE06's shift. Tauc's line is fitted where α is 30,000 to 200,000 per cm, and no gap is given where it ends well below the cells' lowest transitions. The index is at 633 nm, from our DFT code's ε∞, with that spectrum's dispersion.", "check_against_measurements": {"summary": "Against measurements on dense films and bulk glasses of oxides and oxynitrides, this method's mean error, and its root-mean-square error in a change, were: density 1% low and 5% (45 cases); Young's modulus 18% low and 21% (29 cases); index 1% high and 3% (34 cases); dielectric constant κ 3% low and 37% (76 cases); Tauc gap 13% low and 23% (31 cases, and 1 with no value). Over amorphous materials of all sorts, they were 1% high and 2% for 50 bond lengths, and 1% high and 13% for 53 coordination numbers. No formation energy or thermal conductivity was compared. Those cases had ε∞ from VASP's finite field at one k-point, so the index and κ with our DFT code's ε∞ haven't been compared with measurements.", "properties": {"density": {"bar": "met", "least_change_taken_as_resolved": "12%"}, "Young's modulus": {"bar": "missed, with an error in a change of 21% (23% among films), against a bar of 11% and 64% for predicting no change", "least_change_taken_as_resolved": "26%"}, "refractive index": {"bar": "missed, with an error in a change of 4.1% among films, against a bar of 3.5% and 19% for predicting no change", "least_change_taken_as_resolved": "7%"}, "dielectric constant κ": {"bar": "missed, with an error in a change of 37% (45% among films), against a bar of 15% and 90% for predicting no change", "least_change_taken_as_resolved": "57%"}, "mean bond length": {"bar": "missed, with an error in a change of 2.7% among films, against a bar of 2% and 22% for predicting no change", "least_change_taken_as_resolved": "4%"}, "mean coordination number": {"bar": "missed, with an error in a change of 13% (15% among films), against a bar of 10% and 69% for predicting no change", "least_change_taken_as_resolved": "17%"}}}, "atoms_in_the_cell": {"Al": 6, "O": 60, "Sn": 20, "Zn": 11}, "density_g_per_cm3": 5.89, "youngs_modulus_gpa": 122.257, "mean_coordination": 5.324, "mean_bond_length_angstrom": 2.011, "formation_energy_ev_per_atom": -1.941, "static_dielectric_constant": 13.738, "refractive_index": 2.04, "tauc_gap_ev": 2.555, "bulk_modulus_gpa": 115.429, "shear_modulus_gpa": 46.188, "electronic_dielectric_constant": 3.99, "hse06_gap_between_levels_at_gamma_ev": 2.393, "failures": [], "structure_from_the_learned_potential": {"cubic_cell_side_angstrom": 10.617, "positions_angstrom": {"Al": [[2.306, 7.594, 5.321], [8.513, 0.656, 5.858], [6.936, 4.007, 4.796], [8.378, 9.382, 3.754], [8.608, 3.823, 7.71], [0.709, 8.113, 3.022]], "O": [[1.734, 9.26, 4.004], [5.548, 3.684, 0.1], [5.873, 6.24, 9.453], [0.292, 3.973, 4.665], [5.498, 9.257, 10.215], [0.547, 1.475, 4.713], [4.467, 1.624, 7.592], [3.668, 1.363, 10.51], [6.754, 0.171, 6.037], [9.206, 7.067, 6.431], [3.604, 9.455, 1.803], [8.024, 4.669, 6.067], [10.1, 5.627, 0.688], [10.549, 9.257, 8.767], [5.512, 7.42, 1.932], [0.687, 9.518, 1.325], [5.469, 10.556, 3.333], [8.315, 5.339, 8.602], [5.663, 6.93, 6.538], [3.275, 6.621, 4.097], [5.99, 5.338, 4.091], [3.55, 5.591, 1.008], [8.777, 0.292, 10.381], [7.444, 5.663, 1.36], [6.337, 0.792, 9.241], [9.644, 8.532, 2.877], [7.054, 3.095, 8.359], [7.202, 8.34, 4.538], [0.344, 3.485, 1.972], [1.662, 8.725, 6.596], [9.875, 2.759, 8.589], [7.323, 8.486, 7.7], [2.401, 1.122, 2.514], [0.797, 1.292, 10.381], [0.811, 0.942, 7.284], [1.573, 4.102, 9.98], [8.695, 0.15, 7.666], [1.637, 6.666, 9.198], [3.196, 3.41, 4.213], [3.77, 4.567, 8.796], [4.134, 8.824, 4.984], [0.722, 7.062, 4.547], [8.91, 5.799, 3.584], [8.668, 3.158, 0.522], [2.705, 9.737, 9.613], [4.679, 9.264, 7.688], [6.403, 1.212, 1.342], [8.439, 8.163, 10.281], [0.052, 4.777, 7.098], [7.799, 3.32, 3.317], [2.795, 6.268, 6.531], [7.615, 9.499, 2.057], [5.915, 2.469, 4.823], [1.613, 7.133, 1.882], [8.911, 2.348, 6.246], [2.203, 3.277, 6.88], [9.684, 9.801, 5.525], [5.063, 4.171, 6.405], [3.047, 0.724, 5.338], [8.329, 0.542, 4.012]], "Sn": [[5.877, 8.948, 6.012], [3.881, 2.54, 5.902], [4.487, 5.768, 5.367], [9.289, 8.792, 7.3], [9.354, 9.34, 0.935], [7.025, 2.32, 10.398], [6.777, 1.533, 3.258], [4.364, 0.139, 9.026], [10.033, 5.695, 5.256], [5.693, 9.483, 1.547], [0.295, 2.775, 6.389], [3.506, 10.299, 3.686], [2.163, 0.142, 0.693], [2.02, 5.032, 7.979], [1.149, 10.412, 5.666], [10.188, 0.722, 8.914], [1.48, 2.759, 3.431], [5.54, 5.638, 0.688], [1.502, 5.824, 0.425], [9.041, 4.45, 2.079]], "Zn": [[7.476, 6.366, 7.184], [3.528, 3.228, 10.114], [6.432, 1.512, 7.377], [5.619, 4.512, 8.366], [7.366, 9.677, 9.368], [3.551, 7.17, 2.307], [5.242, 7.785, 8.711], [8.551, 6.25, 10.222], [1.739, 8.49, 8.538], [7.09, 6.749, 3.265], [10.594, 3.105, 10.524]]}}, "structure_relaxed_by_dft": {"cubic_cell_side_angstrom": 10.592, "positions_angstrom": {"Al": [[2.298, 7.582, 5.303], [8.492, 0.655, 5.837], [6.91, 3.998, 4.789], [8.373, 9.357, 3.766], [8.593, 3.815, 7.684], [0.707, 8.105, 3.004]], "O": [[1.734, 9.234, 3.997], [5.541, 3.662, 0.121], [5.856, 6.223, 9.448], [0.307, 3.969, 4.649], [5.468, 9.224, 10.189], [0.546, 1.469, 4.682], [4.456, 1.613, 7.574], [3.67, 1.359, 10.498], [6.738, 0.167, 6.018], [9.203, 7.046, 6.436], [3.59, 9.433, 1.798], [8.014, 4.66, 6.042], [10.067, 5.631, 0.685], [10.524, 9.234, 8.765], [5.502, 7.408, 1.927], [0.678, 9.529, 1.367], [5.46, 10.526, 3.34], [8.287, 5.328, 8.576], [5.636, 6.907, 6.519], [3.257, 6.609, 4.074], [5.97, 5.322, 4.062], [3.534, 5.552, 1.023], [8.752, 0.314, 10.371], [7.428, 5.647, 1.356], [6.32, 0.78, 9.215], [9.615, 8.498, 2.874], [7.046, 3.081, 8.344], [7.185, 8.32, 4.536], [0.369, 3.518, 1.963], [1.637, 8.7, 6.582], [9.849, 2.748, 8.566], [7.297, 8.463, 7.677], [2.412, 1.135, 2.515], [0.802, 1.287, 10.36], [0.805, 0.934, 7.264], [1.575, 4.079, 9.954], [8.676, 0.153, 7.641], [1.631, 6.644, 9.183], [3.205, 3.425, 4.202], [3.771, 4.545, 8.76], [4.11, 8.799, 4.98], [0.719, 7.05, 4.53], [8.896, 5.792, 3.573], [8.653, 3.135, 0.539], [2.691, 9.716, 9.594], [4.657, 9.247, 7.665], [6.375, 1.196, 1.334], [8.415, 8.158, 10.257], [0.048, 4.758, 7.086], [7.78, 3.314, 3.312], [2.778, 6.246, 6.51], [7.6, 9.479, 2.06], [5.894, 2.455, 4.808], [1.602, 7.134, 1.855], [8.893, 2.344, 6.222], [2.205, 3.261, 6.855], [9.645, 9.768, 5.497], [5.078, 4.16, 6.379], [3.038, 0.728, 5.328], [8.313, 0.543, 3.996]], "Sn": [[5.855, 8.924, 6.001], [3.886, 2.534, 5.888], [4.464, 5.745, 5.339], [9.268, 8.773, 7.291], [9.329, 9.331, 0.939], [7.016, 2.301, 10.371], [6.762, 1.529, 3.242], [4.35, 0.139, 9.008], [10.014, 5.685, 5.242], [5.68, 9.463, 1.542], [0.298, 2.766, 6.369], [3.502, 10.277, 3.682], [2.167, 0.146, 0.7], [2.017, 5.012, 7.963], [1.14, 10.386, 5.645], [10.164, 0.723, 8.898], [1.489, 2.769, 3.419], [5.524, 5.612, 0.705], [1.49, 5.791, 0.43], [9.02, 4.448, 2.072]], "Zn": [[7.451, 6.354, 7.152], [3.525, 3.222, 10.102], [6.424, 1.512, 7.354], [5.625, 4.514, 8.344], [7.338, 9.65, 9.35], [3.537, 7.167, 2.289], [5.22, 7.76, 8.69], [8.512, 6.243, 10.188], [1.742, 8.457, 8.522], [7.083, 6.739, 3.253], [10.565, 3.091, 10.503]]}}, "run_times": ["r²SCAN response to a field in our DFT code, 4 runs (97 to 102 atoms): 24 to 29 s each on one H100."]}